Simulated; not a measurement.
{"material": "amorphous Nb₀.₉Er₀.₁O₁.₇₅N₀.₄₄ on 4H-SiC", "family": "amorphous insulators on GaN and silicon carbide", "design": {"channel": "4H-SiC", "host": "Nb", "guest": "Er", "share": 0.1, "nitrogen": 0.2}, "what": "one periodic stack of amorphous Nb₀.₉Er₀.₁O₁.₇₅N₀.₄₄ and 4H-SiC(0001), with two interfaces", "formula": "Er3Nb27C120H24N16O60Si120", "method": "Quenched from the melt with the learned potential PET-MAD, and partly relaxed in r²SCAN (our DFT code) with the channel's inner planes held. The barriers use this stack's line-up, HSE06 edges for the channel, and dielectric-dependent PBE0 edges for the vibrating glass. The channel is two mirrored halves, whose backs are capped with hydrogen and face each other across a gap.", "check_against_measurements": {"summary": "Barriers for holes were compared with 18 photoemission values from three groups, mostly of simple oxides on GaN. A change of insulator within one group's values was 0.63 eV off, against 1.03 eV for predicting no change, but among the metal oxides alone it was hardly better than predicting no change. Barriers for electrons failed the same check (1.6 eV off, no better than no change), and oxynitrides, the interface's own dipole and the other properties are unchecked.", "properties": {"barrier for holes": {"bar": "missed, with an error in a change of 0.63 eV, where 0.5 was allowed and predicting no change gives 1.03", "least_change_taken_as_resolved": "0.65 eV"}}, "failed": {"barrier for electrons": "an error in a change of 1.63 eV, against a bar of 0.50 and 1.60 for predicting no change"}}, "known_limit": "Against 12 measured cases on GaN and SiC, ten of this method's conduction edges were within about 0.8 eV, as often high as low. MgO's was about 3 eV too low, and that of an oxide of Al and Ti 1.5 eV too high. So a change in the barrier for electrons between insulators was no better than predicting none. Where our DFT code holds a lanthanide's 4f shell in the core, it uses pslibrary's PAW files with an added f projector. That projector was set by agreement with VASP, so a repeat in VASP isn't wholly independent.", "caveats": ["The learned potential treated Er as Y. DFT has Er with its 4f shell in the core, so the edges leave out any 4f levels.", "By our own rule, a cell is partly crystallised if its cations' strongest Bragg peak is over half a perfect crystal's. Glassy ones have 0.15 to 0.4 of it, and some lie between.", "The hybrid's gaps of these glasses can miss those of real films by about 2 eV either way. Silica's is 9.9 eV against a measured 8.9 (Afanas'ev and Stesmans, 2000), and MgO's barriers on GaN are 2.3 eV for holes and 0.1 for electrons, against a measured 1.2 and 2.8 (Supardan and colleagues, 2019)."], "quench_ps": 13.8, "partly_crystallised": false, "strongest_bragg_peak_of_the_cations": 0.285, "barriers_ev": {"electrons": -0.829, "holes": 1.505}, "r2scan_gap_at_one_k_point_ev": 1.824, "largest_force_left_ev_angstrom": 0.086, "structure_from_learned_potential": {"lattice_angstrom": [[9.228, 5.328, 0.0], [-9.228, 5.328, 0.0], [0.0, 0.0, 47.051]], "sites_fractional": [["Si", 0.0022, 0.4983, 0.582], ["Si", 0.1645, 0.8327, 0.5831], ["Si", 0.9952, 0.9953, 0.5812], ["Si", 0.1616, 0.3326, 0.5838], ["Si", 0.3355, 0.6691, 0.5834], ["Si", 0.3284, 0.1661, 0.5817], ["Si", 0.5012, 0.505, 0.5848], ["Si", 0.669, 0.837, 0.5809], ["Si", 0.4975, 0.9987, 0.5812], ["Si", 0.6608, 0.3305, 0.5829], ["Si", 0.8344, 0.6624, 0.5842], ["Si", 0.8353, 0.1665, 0.5819], ["C", 0.1687, 0.6682, 0.5696], ["C", 0.3311, 0.9996, 0.5688], ["C", 0.1624, 0.166, 0.5695], ["C", 0.3317, 0.4996, 0.5707], ["C", 0.4999, 0.8338, 0.5687], ["C", 0.4968, 0.3354, 0.5698], ["C", 0.6693, 0.6678, 0.57], ["C", 0.8334, 0.0011, 0.568], ["C", 0.6662, 0.166, 0.5696], ["C", 0.8313, 0.4958, 0.5698], ["C", 0.9979, 0.8301, 0.569], ["C", 0.999, 0.3323, 0.5683], ["Si", 0.1673, 0.6671, 0.5293], ["Si", 0.3326, 0.9996, 0.5288], ["Si", 0.166, 0.1669, 0.5291], ["Si", 0.3329, 0.4998, 0.5298], ["Si", 0.4996, 0.8331, 0.5287], ["Si", 0.4995, 0.3344, 0.5294], ["Si", 0.6673, 0.6664, 0.5295], ["Si", 0.8334, 0.0002, 0.5283], ["Si", 0.6669, 0.1669, 0.529], ["Si", 0.8326, 0.4992, 0.5294], ["Si", 0.9993, 0.8322, 0.529], ["Si", 0.9999, 0.3332, 0.5287], ["C", 0.1667, 0.5, 0.5157], ["C", 0.3333, 0.8333, 0.5157], ["C", 0.1667, 1.0, 0.5157], ["C", 0.3333, 0.3333, 0.5157], ["C", 0.5, 0.6667, 0.5157], ["C", 0.5, 0.1667, 0.5157], ["C", 0.6667, 0.5, 0.5157], ["C", 0.8333, 0.8333, 0.5157], ["C", 0.6667, 1.0, 0.5157], ["C", 0.8333, 0.3333, 0.5157], ["C", 0.0, 0.6667, 0.5157], ["C", 0.0, 0.1667, 0.5157], ["Si", 0.1667, 0.5, 0.4754], ["Si", 0.3333, 0.8333, 0.4754], ["Si", 0.1667, 1.0, 0.4754], ["Si", 0.3333, 0.3333, 0.4754], ["Si", 0.5, 0.6667, 0.4754], ["Si", 0.5, 0.1667, 0.4754], ["Si", 0.6667, 0.5, 0.4754], ["Si", 0.8333, 0.8333, 0.4754], ["Si", 0.6667, 1.0, 0.4754], ["Si", 0.8333, 0.3333, 0.4754], ["Si", 0.0, 0.6667, 0.4754], ["Si", 0.0, 0.1667, 0.4754], ["C", 0.1667, 0.6667, 0.462], ["C", 0.3333, 0.0, 0.462], ["C", 0.1667, 0.1667, 0.462], ["C", 0.3333, 0.5, 0.462], ["C", 0.5, 0.8333, 0.462], ["C", 0.5, 0.3333, 0.462], ["C", 0.6667, 0.6667, 0.462], ["C", 0.8333, 0.0, 0.462], ["C", 0.6667, 0.1667, 0.462], ["C", 0.8333, 0.5, 0.462], ["C", 0.0, 0.8333, 0.462], ["C", 0.0, 0.3333, 0.462], ["Si", 0.1667, 0.6667, 0.4219], ["Si", 0.3333, 0.0, 0.4219], ["Si", 0.1667, 0.1667, 0.4219], ["Si", 0.3333, 0.5, 0.4219], ["Si", 0.5, 0.8333, 0.4219], ["Si", 0.5, 0.3333, 0.4219], ["Si", 0.6667, 0.6667, 0.4219], ["Si", 0.8333, 0.0, 0.4219], ["Si", 0.6667, 0.1667, 0.4219], ["Si", 0.8333, 0.5, 0.4219], ["Si", 0.0, 0.8333, 0.4219], ["Si", 0.0, 0.3333, 0.4219], ["C", 1.0, 0.5, 0.4086], ["C", 0.1667, 0.8333, 0.4086], ["C", 0.0, 0.0, 0.4086], ["C", 0.1667, 0.3333, 0.4086], ["C", 0.3333, 0.6667, 0.4086], ["C", 0.3333, 0.1667, 0.4086], ["C", 0.5, 0.5, 0.4086], ["C", 0.6667, 0.8333, 0.4086], ["C", 0.5, 1.0, 0.4086], ["C", 0.6667, 0.3333, 0.4086], ["C", 0.8333, 0.6667, 0.4086], ["C", 0.8333, 0.1667, 0.4086], ["Si", 1.0, 0.5, 0.3684], ["Si", 0.1667, 0.8333, 0.3684], ["Si", 0.0, 0.0, 0.3684], ["Si", 0.1667, 0.3333, 0.3684], ["Si", 0.3333, 0.6667, 0.3684], ["Si", 0.3333, 0.1667, 0.3684], ["Si", 0.5, 0.5, 0.3684], ["Si", 0.6667, 0.8333, 0.3684], ["Si", 0.5, 1.0, 0.3684], ["Si", 0.6667, 0.3333, 0.3684], ["Si", 0.8333, 0.6667, 0.3684], ["Si", 0.8333, 0.1667, 0.3684], ["C", 0.1667, 0.6667, 0.355], ["C", 0.3333, 0.0, 0.355], ["C", 0.1667, 0.1667, 0.355], ["C", 0.3333, 0.5, 0.355], ["C", 0.5, 0.8333, 0.355], ["C", 0.5, 0.3333, 0.355], ["C", 0.6667, 0.6667, 0.355], ["C", 0.8333, 0.0, 0.355], ["C", 0.6667, 0.1667, 0.355], ["C", 0.8333, 0.5, 0.355], ["C", 0.0, 0.8333, 0.355], ["C", 0.0, 0.3333, 0.355], ["H", 0.1667, 0.6667, 0.3322], ["H", 0.3333, 0.0, 0.3322], ["H", 0.1667, 0.1667, 0.3322], ["H", 0.3333, 0.5, 0.3322], ["H", 0.5, 0.8333, 0.3322], ["H", 0.5, 0.3333, 0.3322], ["H", 0.6667, 0.6667, 0.3322], ["H", 0.8333, 0.0, 0.3322], ["H", 0.6667, 0.1667, 0.3322], ["H", 0.8333, 0.5, 0.3322], ["H", 0.0, 0.8333, 0.3322], ["H", 0.0, 0.3333, 0.3322], ["Si", 0.9984, 0.5037, 0.001], ["Si", 0.1643, 0.8351, 0.0003], ["Si", 0.0018, 0.0047, 0.999], ["Si", 0.1657, 0.339, 0.9991], ["Si", 0.3323, 0.6732, 0.0004], ["Si", 0.3302, 0.1662, 0.9975], ["Si", 0.4964, 0.5038, 0.9993], ["Si", 0.6678, 0.8377, 0.0006], ["Si", 0.4991, 0.0026, 0.9993], ["Si", 0.6676, 0.3413, 0.9989], ["Si", 0.836, 0.676, 0.0004], ["Si", 0.8327, 0.1696, 0.0012], ["C", 0.1652, 0.6687, 0.0138], ["C", 0.3332, 0.003, 0.0128], ["C", 0.1679, 0.1722, 0.0123], ["C", 0.3325, 0.5045, 0.0132], ["C", 0.5009, 0.8379, 0.0134], ["C", 0.498, 0.3359, 0.0117], ["C", 0.6646, 0.6686, 0.013], ["C", 0.8339, 0.0036, 0.0134], ["C", 0.6656, 0.172, 0.0123], ["C", 0.8324, 0.5053, 0.0134], ["C", 0.0002, 0.8387, 0.0142], ["C", 0.9992, 0.3365, 0.0139], ["Si", 0.1664, 0.6669, 0.0536], ["Si", 0.3333, 0.0008, 0.053], ["Si", 0.1672, 0.1676, 0.0527], ["Si", 0.3332, 0.5005, 0.0533], ["Si", 0.5001, 0.8341, 0.0535], ["Si", 0.4994, 0.3336, 0.0527], ["Si", 0.6661, 0.6667, 0.0534], ["Si", 0.8338, 0.0005, 0.0535], ["Si", 0.6662, 0.1678, 0.0531], ["Si", 0.833, 0.5008, 0.0535], ["Si", 0.0001, 0.8344, 0.0536], ["Si", 0.0003, 0.3338, 0.0537], ["C", 0.1667, 0.5, 0.0668], ["C", 0.3333, 0.8333, 0.0668], ["C", 0.1667, 1.0, 0.0668], ["C", 0.3333, 0.3333, 0.0668], ["C", 0.5, 0.6667, 0.0668], ["C", 0.5, 0.1667, 0.0668], ["C", 0.6667, 0.5, 0.0668], ["C", 0.8333, 0.8333, 0.0668], ["C", 0.6667, 1.0, 0.0668], ["C", 0.8333, 0.3333, 0.0668], ["C", 0.0, 0.6667, 0.0668], ["C", 0.0, 0.1667, 0.0668], ["Si", 0.1667, 0.5, 0.107], ["Si", 0.3333, 0.8333, 0.107], ["Si", 0.1667, 1.0, 0.107], ["Si", 0.3333, 0.3333, 0.107], ["Si", 0.5, 0.6667, 0.107], ["Si", 0.5, 0.1667, 0.107], ["Si", 0.6667, 0.5, 0.107], ["Si", 0.8333, 0.8333, 0.107], ["Si", 0.6667, 1.0, 0.107], ["Si", 0.8333, 0.3333, 0.107], ["Si", 0.0, 0.6667, 0.107], ["Si", 0.0, 0.1667, 0.107], ["C", 0.1667, 0.6667, 0.1204], ["C", 0.3333, 0.0, 0.1204], ["C", 0.1667, 0.1667, 0.1204], ["C", 0.3333, 0.5, 0.1204], ["C", 0.5, 0.8333, 0.1204], ["C", 0.5, 0.3333, 0.1204], ["C", 0.6667, 0.6667, 0.1204], ["C", 0.8333, 0.0, 0.1204], ["C", 0.6667, 0.1667, 0.1204], ["C", 0.8333, 0.5, 0.1204], ["C", 0.0, 0.8333, 0.1204], ["C", 0.0, 0.3333, 0.1204], ["Si", 0.1667, 0.6667, 0.1606], ["Si", 0.3333, 0.0, 0.1606], ["Si", 0.1667, 0.1667, 0.1606], ["Si", 0.3333, 0.5, 0.1606], ["Si", 0.5, 0.8333, 0.1606], ["Si", 0.5, 0.3333, 0.1606], ["Si", 0.6667, 0.6667, 0.1606], ["Si", 0.8333, 0.0, 0.1606], ["Si", 0.6667, 0.1667, 0.1606], ["Si", 0.8333, 0.5, 0.1606], ["Si", 0.0, 0.8333, 0.1606], ["Si", 0.0, 0.3333, 0.1606], ["C", 1.0, 0.5, 0.1738], ["C", 0.1667, 0.8333, 0.1738], ["C", 0.0, 0.0, 0.1738], ["C", 0.1667, 0.3333, 0.1738], ["C", 0.3333, 0.6667, 0.1738], ["C", 0.3333, 0.1667, 0.1738], ["C", 0.5, 0.5, 0.1738], ["C", 0.6667, 0.8333, 0.1738], ["C", 0.5, 1.0, 0.1738], ["C", 0.6667, 0.3333, 0.1738], ["C", 0.8333, 0.6667, 0.1738], ["C", 0.8333, 0.1667, 0.1738], ["Si", 1.0, 0.5, 0.2141], ["Si", 0.1667, 0.8333, 0.2141], ["Si", 0.0, 0.0, 0.2141], ["Si", 0.1667, 0.3333, 0.2141], ["Si", 0.3333, 0.6667, 0.2141], ["Si", 0.3333, 0.1667, 0.2141], ["Si", 0.5, 0.5, 0.2141], ["Si", 0.6667, 0.8333, 0.2141], ["Si", 0.5, 1.0, 0.2141], ["Si", 0.6667, 0.3333, 0.2141], ["Si", 0.8333, 0.6667, 0.2141], ["Si", 0.8333, 0.1667, 0.2141], ["C", 0.1667, 0.6667, 0.2275], ["C", 0.3333, 0.0, 0.2275], ["C", 0.1667, 0.1667, 0.2275], ["C", 0.3333, 0.5, 0.2275], ["C", 0.5, 0.8333, 0.2275], ["C", 0.5, 0.3333, 0.2275], ["C", 0.6667, 0.6667, 0.2275], ["C", 0.8333, 0.0, 0.2275], ["C", 0.6667, 0.1667, 0.2275], ["C", 0.8333, 0.5, 0.2275], ["C", 0.0, 0.8333, 0.2275], ["C", 0.0, 0.3333, 0.2275], ["H", 0.1667, 0.6667, 0.2502], ["H", 0.3333, 0.0, 0.2502], ["H", 0.1667, 0.1667, 0.2502], ["H", 0.3333, 0.5, 0.2502], ["H", 0.5, 0.8333, 0.2502], ["H", 0.5, 0.3333, 0.2502], ["H", 0.6667, 0.6667, 0.2502], ["H", 0.8333, 0.0, 0.2502], ["H", 0.6667, 0.1667, 0.2502], ["H", 0.8333, 0.5, 0.2502], ["H", 0.0, 0.8333, 0.2502], ["H", 0.0, 0.3333, 0.2502], ["N", 0.9641, 0.4618, 0.8625], ["O", 0.9793, 0.4926, 0.9659], ["O", 0.6727, 0.3608, 0.9632], ["O", 0.3403, 0.3708, 0.9099], ["Nb", 0.6995, 0.1621, 0.7036], ["Er", 0.7712, 0.226, 0.8799], ["O", 0.6768, 0.8389, 0.9658], ["Nb", 0.7201, 0.6905, 0.8098], ["O", 0.1724, 0.4873, 0.9133], ["O", 0.9436, 0.6162, 0.7207], ["N", 0.4587, 0.6279, 0.7358], ["Nb", 0.0102, 0.654, 0.6417], ["O", 0.618, 0.0402, 0.9074], ["O", 0.2859, 0.3259, 0.7323], ["N", 0.0882, 0.1168, 0.8139], ["O", 0.8486, 0.1637, 0.617], ["O", 0.2243, 0.6642, 0.8687], ["O", 0.676, 0.5376, 0.9195], ["O", 0.6745, 0.8559, 0.6158], ["O", 0.3173, 0.1515, 0.6166], ["Nb", 0.4923, 0.3361, 0.7268], ["Nb", 0.6244, 0.7927, 0.7083], ["O", 0.0432, 0.7676, 0.7658], ["O", 0.8404, 0.1575, 0.6687], ["O", 0.4577, 0.3164, 0.7698], ["O", 0.1143, 0.1022, 0.8785], ["Nb", 0.0197, 0.5176, 0.7016], ["N", 0.3383, 0.6821, 0.9638], ["O", 0.8805, 0.8451, 0.8343], ["O", 0.4542, 0.403, 0.6933], ["Er", 0.4844, 0.3126, 0.9322], ["O", 0.3652, 0.6913, 0.6182], ["O", 0.0258, 0.069, 0.6638], ["Er", 0.0811, 0.9078, 0.9353], ["O", 0.008, 0.0054, 0.9649], ["N", 0.1458, 0.8278, 0.6197], ["N", 0.7805, 0.7834, 0.7246], ["N", 0.651, 0.9772, 0.717], ["O", 0.8526, 0.1075, 0.8529], ["Nb", 0.4778, 0.894, 0.9294], ["O", 0.4899, 0.0044, 0.6168], ["Nb", 0.1283, 0.9792, 0.647], ["O", 0.6036, 0.1663, 0.6685], ["N", 0.515, 0.5403, 0.6211], ["O", 0.8668, 0.3177, 0.7174], ["O", 0.3324, 0.1628, 0.9627], ["O", 0.4849, 0.5054, 0.9632], ["O", 0.2962, 0.6715, 0.8138], ["O", 0.1987, 0.0857, 0.7684], ["O", 0.0048, 0.814, 0.6654], ["O", 0.5473, 0.287, 0.887], ["Nb", 0.8311, 0.5316, 0.9388], ["O", 0.1675, 0.8726, 0.8135], ["O", 0.748, 0.578, 0.7838], ["Nb", 0.9754, 0.0401, 0.8471], ["O", 0.4396, 0.6385, 0.6799], ["O", 0.1382, 0.3283, 0.6184], ["Nb", 0.838, 0.0018, 0.6472], ["N", 0.5125, 0.7131, 0.9192], ["Nb", 0.1468, 0.526, 0.8395], ["Nb", 0.1633, 0.7222, 0.7906], ["O", 0.5067, 0.9996, 0.9646], ["Nb", 0.4824, 0.144, 0.6396], ["O", 0.8414, 0.1799, 0.966], ["Nb", 0.6978, 0.7322, 0.9345], ["Nb", 0.06, 0.9438, 0.7918], ["O", 0.1672, 0.5176, 0.7243], ["O", 0.8471, 0.6465, 0.6186], ["Nb", 0.5614, 0.3424, 0.8492], ["O", 0.1333, 0.4039, 0.6748], ["N", 0.1612, 0.3615, 0.9626], ["Nb", 0.4002, 0.6375, 0.7751], ["O", 0.901, 0.4372, 0.6657], ["O", 0.3109, 0.7518, 0.7641], ["O", 0.6713, 0.4916, 0.7331], ["O", 0.9766, 0.2168, 0.9078], ["O", 0.2833, 0.4346, 0.7876], ["N", 0.5704, 0.7155, 0.7967], ["O", 0.3133, 0.8757, 0.9162], ["Nb", 0.8368, 0.6746, 0.7462], ["O", 0.6477, 0.5441, 0.8405], ["Nb", 0.2972, 0.2656, 0.7916], ["Nb", 0.3144, 0.4778, 0.7092], ["O", 0.1296, 0.6664, 0.6746], ["Nb", 0.1672, 0.2994, 0.8893], ["Nb", 0.0013, 0.3427, 0.6452], ["O", 0.6729, 0.2696, 0.8393], ["Nb", 0.3474, 0.5533, 0.9397], ["O", 0.0322, 0.5432, 0.8056], ["O", 0.3863, 0.2622, 0.8268], ["O", 0.6254, 0.305, 0.6174], ["O", 0.9835, 0.6843, 0.9128], ["O", 0.8478, 0.8579, 0.9143], ["O", 0.8651, 0.8459, 0.7794], ["Nb", 0.0563, 0.5698, 0.8946], ["O", 0.1571, 0.8283, 0.9665], ["N", 0.0171, 0.4999, 0.6182], ["N", 0.7015, 0.8387, 0.6674], ["N", 0.1864, 0.378, 0.8535], ["Nb", 0.9858, 0.3201, 0.9429], ["N", 0.8363, 0.6814, 0.9637], ["O", 0.3123, 0.059, 0.6648], ["Nb", 0.5147, 0.6861, 0.6407], ["N", 0.885, 0.402, 0.9168], ["O", 0.5482, 0.1962, 0.7204], ["O", 0.9792, 0.982, 0.6161]]}, "structure_after_r2scan": {"lattice_angstrom": [[9.228, 5.328, 0.0], [-9.228, 5.328, 0.0], [0.0, 0.0, 47.051]], "sites_fractional": [["Si", 0.002, 0.4965, 0.5815], ["Si", 0.165, 0.8301, 0.5828], ["Si", 0.996, 0.9928, 0.5812], ["Si", 0.1613, 0.3303, 0.5833], ["Si", 0.3367, 0.6662, 0.5838], ["Si", 0.3285, 0.1625, 0.5822], ["Si", 0.5014, 0.5013, 0.5845], ["Si", 0.6683, 0.8338, 0.5812], ["Si", 0.4977, 0.9968, 0.5814], ["Si", 0.6614, 0.3281, 0.583], ["Si", 0.8353, 0.6608, 0.584], ["Si", 0.8348, 0.163, 0.5815], ["C", 0.1699, 0.6661, 0.5696], ["C", 0.3315, 0.9974, 0.5689], ["C", 0.1632, 0.1638, 0.5697], ["C", 0.3323, 0.4974, 0.5707], ["C", 0.5, 0.8319, 0.569], ["C", 0.4969, 0.3322, 0.5701], ["C", 0.6692, 0.6655, 0.5701], ["C", 0.8332, 0.9976, 0.5681], ["C", 0.6663, 0.1638, 0.5696], ["C", 0.8308, 0.494, 0.5697], ["C", 0.9986, 0.8282, 0.5689], ["C", 0.9984, 0.33, 0.5681], ["Si", 0.1678, 0.6669, 0.5293], ["Si", 0.3325, 0.9991, 0.5289], ["Si", 0.1661, 0.1665, 0.5292], ["Si", 0.3331, 0.4995, 0.5298], ["Si", 0.4995, 0.8329, 0.5289], ["Si", 0.4993, 0.3337, 0.5294], ["Si", 0.6674, 0.6662, 0.5295], ["Si", 0.8333, 0.9995, 0.5284], ["Si", 0.6668, 0.1665, 0.529], ["Si", 0.8324, 0.4987, 0.5293], ["Si", 0.9995, 0.8319, 0.529], ["Si", 0.9997, 0.3328, 0.5286], ["C", 0.1667, 0.5, 0.5157], ["C", 0.3333, 0.8333, 0.5157], ["C", 0.1667, 1.0, 0.5157], ["C", 0.3333, 0.3333, 0.5157], ["C", 0.5, 0.6667, 0.5157], ["C", 0.5, 0.1667, 0.5157], ["C", 0.6667, 0.5, 0.5157], ["C", 0.8333, 0.8333, 0.5157], ["C", 0.6667, 1.0, 0.5157], ["C", 0.8333, 0.3333, 0.5157], ["C", 0.0, 0.6667, 0.5157], ["C", 0.0, 0.1667, 0.5157], ["Si", 0.1667, 0.5, 0.4754], ["Si", 0.3333, 0.8333, 0.4754], ["Si", 0.1667, 1.0, 0.4754], ["Si", 0.3333, 0.3333, 0.4754], ["Si", 0.5, 0.6667, 0.4754], ["Si", 0.5, 0.1667, 0.4754], ["Si", 0.6667, 0.5, 0.4754], ["Si", 0.8333, 0.8333, 0.4754], ["Si", 0.6667, 1.0, 0.4754], ["Si", 0.8333, 0.3333, 0.4754], ["Si", 0.0, 0.6667, 0.4754], ["Si", 0.0, 0.1667, 0.4754], ["C", 0.1667, 0.6667, 0.462], ["C", 0.3333, 0.0, 0.462], ["C", 0.1667, 0.1667, 0.462], ["C", 0.3333, 0.5, 0.462], ["C", 0.5, 0.8333, 0.462], ["C", 0.5, 0.3333, 0.462], ["C", 0.6667, 0.6667, 0.462], ["C", 0.8333, 0.0, 0.462], ["C", 0.6667, 0.1667, 0.462], ["C", 0.8333, 0.5, 0.462], ["C", 0.0, 0.8333, 0.462], ["C", 0.0, 0.3333, 0.462], ["Si", 0.1667, 0.6667, 0.4219], ["Si", 0.3333, 0.0, 0.4219], ["Si", 0.1667, 0.1667, 0.4219], ["Si", 0.3333, 0.5, 0.4219], ["Si", 0.5, 0.8333, 0.4219], ["Si", 0.5, 0.3333, 0.4219], ["Si", 0.6667, 0.6667, 0.4219], ["Si", 0.8333, 0.0, 0.4219], ["Si", 0.6667, 0.1667, 0.4219], ["Si", 0.8333, 0.5, 0.4219], ["Si", 0.0, 0.8333, 0.4219], ["Si", 0.0, 0.3333, 0.4219], ["C", 1.0, 0.5, 0.4086], ["C", 0.1667, 0.8333, 0.4086], ["C", 0.0, 0.0, 0.4086], ["C", 0.1667, 0.3333, 0.4086], ["C", 0.3333, 0.6667, 0.4086], ["C", 0.3333, 0.1667, 0.4086], ["C", 0.5, 0.5, 0.4086], ["C", 0.6667, 0.8333, 0.4086], ["C", 0.5, 1.0, 0.4086], ["C", 0.6667, 0.3333, 0.4086], ["C", 0.8333, 0.6667, 0.4086], ["C", 0.8333, 0.1667, 0.4086], ["Si", 1.0, 0.5, 0.3684], ["Si", 0.1667, 0.8333, 0.3684], ["Si", 0.0, 0.0, 0.3684], ["Si", 0.1667, 0.3333, 0.3684], ["Si", 0.3333, 0.6667, 0.3684], ["Si", 0.3333, 0.1667, 0.3684], ["Si", 0.5, 0.5, 0.3684], ["Si", 0.6667, 0.8333, 0.3684], ["Si", 0.5, 1.0, 0.3684], ["Si", 0.6667, 0.3333, 0.3684], ["Si", 0.8333, 0.6667, 0.3684], ["Si", 0.8333, 0.1667, 0.3684], ["C", 0.1667, 0.6667, 0.355], ["C", 0.3333, 0.0, 0.355], ["C", 0.1667, 0.1667, 0.355], ["C", 0.3333, 0.5, 0.355], ["C", 0.5, 0.8333, 0.355], ["C", 0.5, 0.3333, 0.355], ["C", 0.6667, 0.6667, 0.355], ["C", 0.8333, 0.0, 0.355], ["C", 0.6667, 0.1667, 0.355], ["C", 0.8333, 0.5, 0.355], ["C", 0.0, 0.8333, 0.355], ["C", 0.0, 0.3333, 0.355], ["H", 0.1667, 0.6667, 0.3322], ["H", 0.3333, 0.0, 0.3322], ["H", 0.1667, 0.1667, 0.3322], ["H", 0.3333, 0.5, 0.3322], ["H", 0.5, 0.8333, 0.3322], ["H", 0.5, 0.3333, 0.3322], ["H", 0.6667, 0.6667, 0.3322], ["H", 0.8333, 0.0, 0.3322], ["H", 0.6667, 0.1667, 0.3322], ["H", 0.8333, 0.5, 0.3322], ["H", 0.0, 0.8333, 0.3322], ["H", 0.0, 0.3333, 0.3322], ["Si", 0.9992, 0.5019, 0.0014], ["Si", 0.1665, 0.8351, 0.9997], ["Si", 0.0025, 0.0037, 0.9993], ["Si", 0.1665, 0.3367, 0.9998], ["Si", 0.3339, 0.6717, 0.0005], ["Si", 0.3321, 0.1658, 0.998], ["Si", 0.4986, 0.502, 0.9995], ["Si", 0.6682, 0.836, 0.0003], ["Si", 0.4998, 0.0005, 0.9991], ["Si", 0.6685, 0.3389, 0.9992], ["Si", 0.8382, 0.6744, 0.9997], ["Si", 0.8327, 0.1673, 0.0016], ["C", 0.1662, 0.6679, 0.0134], ["C", 0.3345, 0.0018, 0.0127], ["C", 0.1688, 0.1705, 0.0126], ["C", 0.3341, 0.503, 0.0132], ["C", 0.5021, 0.8366, 0.0134], ["C", 0.4998, 0.3351, 0.0119], ["C", 0.6668, 0.6678, 0.0126], ["C", 0.8341, 0.0017, 0.0133], ["C", 0.6659, 0.17, 0.0124], ["C", 0.8334, 0.5039, 0.0133], ["C", 0.0017, 0.8375, 0.0138], ["C", 0.9995, 0.3349, 0.014], ["Si", 0.1665, 0.6668, 0.0535], ["Si", 0.3334, 0.0004, 0.0529], ["Si", 0.1672, 0.1672, 0.0529], ["Si", 0.3335, 0.5002, 0.0534], ["Si", 0.5003, 0.8339, 0.0534], ["Si", 0.4997, 0.3334, 0.0529], ["Si", 0.6666, 0.6666, 0.0532], ["Si", 0.8336, 0.0, 0.0535], ["Si", 0.666, 0.1672, 0.0532], ["Si", 0.8331, 0.5008, 0.0535], ["Si", 0.0003, 0.8341, 0.0534], ["Si", 0.0002, 0.3335, 0.0539], ["C", 0.1667, 0.5, 0.0668], ["C", 0.3333, 0.8333, 0.0668], ["C", 0.1667, 1.0, 0.0668], ["C", 0.3333, 0.3333, 0.0668], ["C", 0.5, 0.6667, 0.0668], ["C", 0.5, 0.1667, 0.0668], ["C", 0.6667, 0.5, 0.0668], ["C", 0.8333, 0.8333, 0.0668], ["C", 0.6667, 1.0, 0.0668], ["C", 0.8333, 0.3333, 0.0668], ["C", 0.0, 0.6667, 0.0668], ["C", 0.0, 0.1667, 0.0668], ["Si", 0.1667, 0.5, 0.107], ["Si", 0.3333, 0.8333, 0.107], ["Si", 0.1667, 1.0, 0.107], ["Si", 0.3333, 0.3333, 0.107], ["Si", 0.5, 0.6667, 0.107], ["Si", 0.5, 0.1667, 0.107], ["Si", 0.6667, 0.5, 0.107], ["Si", 0.8333, 0.8333, 0.107], ["Si", 0.6667, 1.0, 0.107], ["Si", 0.8333, 0.3333, 0.107], ["Si", 0.0, 0.6667, 0.107], ["Si", 0.0, 0.1667, 0.107], ["C", 0.1667, 0.6667, 0.1204], ["C", 0.3333, 0.0, 0.1204], ["C", 0.1667, 0.1667, 0.1204], ["C", 0.3333, 0.5, 0.1204], ["C", 0.5, 0.8333, 0.1204], ["C", 0.5, 0.3333, 0.1204], ["C", 0.6667, 0.6667, 0.1204], ["C", 0.8333, 0.0, 0.1204], ["C", 0.6667, 0.1667, 0.1204], ["C", 0.8333, 0.5, 0.1204], ["C", 0.0, 0.8333, 0.1204], ["C", 0.0, 0.3333, 0.1204], ["Si", 0.1667, 0.6667, 0.1606], ["Si", 0.3333, 0.0, 0.1606], ["Si", 0.1667, 0.1667, 0.1606], ["Si", 0.3333, 0.5, 0.1606], ["Si", 0.5, 0.8333, 0.1606], ["Si", 0.5, 0.3333, 0.1606], ["Si", 0.6667, 0.6667, 0.1606], ["Si", 0.8333, 0.0, 0.1606], ["Si", 0.6667, 0.1667, 0.1606], ["Si", 0.8333, 0.5, 0.1606], ["Si", 0.0, 0.8333, 0.1606], ["Si", 0.0, 0.3333, 0.1606], ["C", 1.0, 0.5, 0.1738], ["C", 0.1667, 0.8333, 0.1738], ["C", 0.0, 0.0, 0.1738], ["C", 0.1667, 0.3333, 0.1738], ["C", 0.3333, 0.6667, 0.1738], ["C", 0.3333, 0.1667, 0.1738], ["C", 0.5, 0.5, 0.1738], ["C", 0.6667, 0.8333, 0.1738], ["C", 0.5, 1.0, 0.1738], ["C", 0.6667, 0.3333, 0.1738], ["C", 0.8333, 0.6667, 0.1738], ["C", 0.8333, 0.1667, 0.1738], ["Si", 1.0, 0.5, 0.2141], ["Si", 0.1667, 0.8333, 0.2141], ["Si", 0.0, 0.0, 0.2141], ["Si", 0.1667, 0.3333, 0.2141], ["Si", 0.3333, 0.6667, 0.2141], ["Si", 0.3333, 0.1667, 0.2141], ["Si", 0.5, 0.5, 0.2141], ["Si", 0.6667, 0.8333, 0.2141], ["Si", 0.5, 1.0, 0.2141], ["Si", 0.6667, 0.3333, 0.2141], ["Si", 0.8333, 0.6667, 0.2141], ["Si", 0.8333, 0.1667, 0.2141], ["C", 0.1667, 0.6667, 0.2275], ["C", 0.3333, 0.0, 0.2275], ["C", 0.1667, 0.1667, 0.2275], ["C", 0.3333, 0.5, 0.2275], ["C", 0.5, 0.8333, 0.2275], ["C", 0.5, 0.3333, 0.2275], ["C", 0.6667, 0.6667, 0.2275], ["C", 0.8333, 0.0, 0.2275], ["C", 0.6667, 0.1667, 0.2275], ["C", 0.8333, 0.5, 0.2275], ["C", 0.0, 0.8333, 0.2275], ["C", 0.0, 0.3333, 0.2275], ["H", 0.1667, 0.6667, 0.2502], ["H", 0.3333, 0.0, 0.2502], ["H", 0.1667, 0.1667, 0.2502], ["H", 0.3333, 0.5, 0.2502], ["H", 0.5, 0.8333, 0.2502], ["H", 0.5, 0.3333, 0.2502], ["H", 0.6667, 0.6667, 0.2502], ["H", 0.8333, 0.0, 0.2502], ["H", 0.6667, 0.1667, 0.2502], ["H", 0.8333, 0.5, 0.2502], ["H", 0.0, 0.8333, 0.2502], ["H", 0.0, 0.3333, 0.2502], ["N", 0.9779, 0.4537, 0.861], ["O", 0.9803, 0.487, 0.9658], ["O", 0.6763, 0.358, 0.9634], ["O", 0.337, 0.3637, 0.914], ["Nb", 0.7182, 0.1439, 0.7029], ["Er", 0.7927, 0.2011, 0.8803], ["O", 0.6733, 0.8332, 0.9652], ["Nb", 0.7632, 0.6898, 0.8125], ["O", 0.1709, 0.476, 0.9135], ["O", 0.9691, 0.5939, 0.7225], ["N", 0.4991, 0.629, 0.7403], ["Nb", 0.0111, 0.6516, 0.6417], ["O", 0.6333, 0.0327, 0.9076], ["O", 0.3332, 0.3241, 0.7445], ["N", 0.136, 0.1218, 0.8106], ["O", 0.8462, 0.1552, 0.6165], ["O", 0.2396, 0.6418, 0.8688], ["O", 0.6813, 0.5277, 0.9198], ["O", 0.6717, 0.8464, 0.6164], ["O", 0.3192, 0.1449, 0.6171], ["Nb", 0.5208, 0.3112, 0.7316], ["Nb", 0.655, 0.7816, 0.7091], ["O", 0.0756, 0.7522, 0.7657], ["O", 0.8366, 0.14, 0.6676], ["O", 0.4992, 0.2694, 0.773], ["O", 0.124, 0.087, 0.8816], ["Nb", 0.0427, 0.5012, 0.6994], ["N", 0.3424, 0.6758, 0.964], ["O", 0.9372, 0.8602, 0.833], ["O", 0.4568, 0.3725, 0.6993], ["Er", 0.4878, 0.3097, 0.9334], ["O", 0.3687, 0.6827, 0.6188], ["O", 0.0273, 0.0583, 0.6639], ["Er", 0.0607, 0.8923, 0.9363], ["O", 0.0073, 0.0051, 0.9651], ["N", 0.1478, 0.8223, 0.6197], ["N", 0.8131, 0.7663, 0.7241], ["N", 0.6799, 0.9626, 0.7181], ["O", 0.8808, 0.0986, 0.8508], ["Nb", 0.4925, 0.8843, 0.9303], ["O", 0.4906, 0.0015, 0.6169], ["Nb", 0.1365, 0.976, 0.6472], ["O", 0.6052, 0.1479, 0.669], ["N", 0.5174, 0.5328, 0.6212], ["O", 0.8843, 0.2992, 0.7159], ["O", 0.3373, 0.1669, 0.9633], ["O", 0.4909, 0.5025, 0.9632], ["O", 0.3234, 0.6594, 0.8156], ["O", 0.2269, 0.0625, 0.7659], ["O", 0.0158, 0.8089, 0.6664], ["O", 0.5116, 0.286, 0.8868], ["Nb", 0.8376, 0.5227, 0.9384], ["O", 0.2005, 0.8622, 0.8132], ["O", 0.7701, 0.5703, 0.785], ["Nb", 0.0238, 0.0582, 0.8454], ["O", 0.4587, 0.6174, 0.6832], ["O", 0.1363, 0.325, 0.6177], ["Nb", 0.8406, 0.9871, 0.6469], ["N", 0.514, 0.6985, 0.9186], ["Nb", 0.1577, 0.5037, 0.8398], ["Nb", 0.1947, 0.7128, 0.7901], ["O", 0.507, 0.9953, 0.9643], ["Nb", 0.4904, 0.1427, 0.6403], ["O", 0.8402, 0.1758, 0.9662], ["Nb", 0.697, 0.7185, 0.9352], ["Nb", 0.0941, 0.9366, 0.7916], ["O", 0.1961, 0.4976, 0.722], ["O", 0.8511, 0.6467, 0.6185], ["Nb", 0.5749, 0.3389, 0.8505], ["O", 0.1129, 0.3815, 0.6724], ["N", 0.1605, 0.3573, 0.9631], ["Nb", 0.4444, 0.6461, 0.7823], ["O", 0.9013, 0.4325, 0.666], ["O", 0.3525, 0.7523, 0.7664], ["O", 0.6947, 0.4733, 0.735], ["O", 0.9783, 0.2034, 0.909], ["O", 0.3442, 0.4462, 0.7914], ["N", 0.6198, 0.7309, 0.8021], ["O", 0.3286, 0.8474, 0.9145], ["Nb", 0.866, 0.66, 0.7469], ["O", 0.6896, 0.5457, 0.8424], ["Nb", 0.3299, 0.2582, 0.7867], ["Nb", 0.3647, 0.4821, 0.716], ["O", 0.1404, 0.6546, 0.6739], ["Nb", 0.1687, 0.2825, 0.8922], ["Nb", 0.9898, 0.3335, 0.6428], ["O", 0.6786, 0.2485, 0.8471], ["Nb", 0.3493, 0.5474, 0.9396], ["O", 0.0624, 0.5287, 0.8046], ["O", 0.4208, 0.2725, 0.8244], ["O", 0.6305, 0.303, 0.6178], ["O", 0.9914, 0.6755, 0.9123], ["O", 0.845, 0.8436, 0.9144], ["O", 0.9013, 0.8336, 0.7788], ["Nb", 0.0662, 0.5639, 0.8932], ["O", 0.1606, 0.8302, 0.9658], ["N", 0.0151, 0.4992, 0.6177], ["N", 0.7109, 0.8193, 0.6671], ["N", 0.1783, 0.3426, 0.8546], ["Nb", 0.9867, 0.3156, 0.944], ["N", 0.8442, 0.6815, 0.9626], ["O", 0.3174, 0.055, 0.6654], ["Nb", 0.5163, 0.6737, 0.6415], ["N", 0.8887, 0.3949, 0.9155], ["O", 0.5695, 0.1708, 0.7217], ["O", 0.9819, 0.9753, 0.6161]]}, "definitions": "The barrier for holes is the channel's valence edge less the insulator's, and that for electrons is the insulator's conduction edge less the channel's. By our own rule, the glass's valence edge passes over one filled level for every 20 anions, which in oxides usually puts it 0.2 to 0.7 eV under the highest, and with nitrogen can put it further. Its conduction edge passes over up to as many empty levels that are spread over fewer than ten atoms.", "run_times": ["r²SCAN and HSE06 on the channel's crystal in our DFT code (8 atoms): 8 s on 16 vCPUs (Intel Xeon).", "melt, quench and vibrations of the glass with PET-MAD, 6 runs (102 atoms): 1,256 to 2,113 s each on 4 vCPUs (AMD EPYC).", "r²SCAN relaxation of the glass in our DFT code, 6 runs (102 atoms): 345 to 819 s each on 16 vCPUs (Intel Xeon).", "levels of the glass in our DFT code, once with HSE06 and twice with dielectric-dependent PBE0, 6 runs (102 atoms): 449 to 739 s each on 16 vCPUs (Intel Xeon).", "melt and quench of the insulator on the channel with PET-MAD, 10 runs (274 atoms): 526 to 1,353 s each on 16 vCPUs (AMD EPYC, Intel Xeon).", "r²SCAN relaxation of the stack in our DFT code, 10 runs (370 atoms): 293 to 1,108 s each on 16 vCPUs (Intel Xeon)."]}